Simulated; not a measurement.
{"subject": "A step of wet etching: the Si–Si bond of SiH(SiH₃)₂–SiH₃, attacked in water by OH⁻, with 6 further water molecules", "context": "The cluster is a free molecule that stands for one site of silicon, with no lattice to hold it. The etchant is met in TMAH, KOH and ammonia baths. Clusters and etchants are crossed systematically, so this needn't be a workable etch, and one step's rate isn't a film's etch rate.", "cluster_smiles": "[SiH3][SiH:1]([SiH3])[SiH3:2]", "etchant_smiles": "[OH-:3]", "numbered_atoms": "1 is the centre, 2 leaves it, and 3 or an atom like it attacks. Protons on N, O, S and halogens are free to move, so the names are of the starting forms.", "total_charge": -1, "method": {"search": "A learned potential (OrbMol-v2), with a correction for the solvent that we fitted to DFT, searched at random for the complexes, intermediates and saddles, with protons passing directly or by way of the other molecules. It kept only paths on which the named etchant breaks the named bond, though a water may bind the centre too, and which leave the cluster's other bonds whole. So an attack by another of the molecules, on another bond or on a capping group may be faster. Most of that search ran on a quicker network that we taught to copy the potential, which then refined the lowest. All structures are closed shells, so no path by way of radicals, or of the solid's own electrons and holes, was searched.", "structures_and_vibrations": "B3LYP-D4 in PySCF, in a C-PCM continuum of water with SMD's radii (but at least 2 Å for metals), then converged the lowest candidates, followed each saddle downhill to both its ends by relaxations in short steps, and gave the vibrations, by differences of its forces. Its basis is def2-SVP on H to F, and def2-TZVP on heavier atoms without the main groups' f functions, with diffuse functions on N, chalcogens and halogens. Every structure, vibration and energy here is from DFT or beyond. ", "energies": "Final energies are single points by PySCF, in the def2-TZVPD basis with density fitting, in SMD's continuum of water at 25 °C, with SMD18's radii for Br and I and at least 2 Å for each metal. Elements past Kr have def2's scalar-relativistic core potentials, and there is no other relativity, no spin–orbit coupling and no counterpoise correction. The second continuum is C-PCM, with 1.2 times the van der Waals radii (1.32 Å for H, and at least 2.4 Å for metals) and no surface tensions. The values in a vacuum are on the same structures. There most ions with two or more negative charges don't bind their last electrons, which only the basis holds in. CCSD(T) is a composite estimate of its basis limit in a vacuum, with ωB97M-V's solvation energy added: Hartree–Fock in quadruple zeta, MP2's correlation extrapolated from triple and quadruple zeta (both by PySCF), and Psi4's DLPNO-CCSD(T) less its local MP2 in triple zeta, with its normal cut-offs, but for a tight one on pairs and looser ones on triples. The bases are jun-cc-pV(n+d)Z for H, B to F and Al to Cl, cc-pwCVnZ for the d block, and aug-cc-pwCVnZ less its highest diffuse shell for the heavier p block, with core potentials from Cu on. The d block's outer cores and the heavier p block's d shells are correlated, and other cores are frozen. On 14 small reactions of ours, the local approximation was 0.014 eV (0.6% of their mean size) from canonical CCSD(T) on average, and at most 0.04 eV (3%), and bound every complex a little too weakly.", "charges_and_bond_orders": "Charges, Wiberg's bond orders (both in intrinsic atomic orbitals) and frontier levels are ωB97M-V's in SMD. Atoms are numbered by their lines in that point's own structure, and angles are in degrees.", "free_energies": "A free energy adds to each method's energy the zero-point and thermal terms of a rigid rotor and harmonic oscillator, with Grimme's free-rotor entropy for soft modes, at 1 mol/L. Each state is the lowest arrangement that was found for it, with no symmetry number or entropy of conformers, so values are for one bond. Changes of conformer and of hydrogen bonds, the moves of protons away from an intermediate's centre or within the reactants' and products' complexes, and a metal's uptake of water are all taken to be fast.", "barriers_and_rates": "The barrier is the largest rise in free energy along the path, from the separate reactants, their complex, or any intermediate that is reached before that rise's top. B3LYP-D4, with estimated thermal terms, judges which minima off the path are so reached. But where such a minimum seemed deep enough to raise the barrier, and its way in lay within about 30 kJ/mol of that top, ωB97M-V at 25 °C settles it for all methods. Every method's barrier is along the path that is lowest by ωB97M-V, which needn't be its own lowest. Rates are Eyring's, with no tunnelling or recrossing. The continuum is that of pure water at 25 °C at every temperature, which is a rough stand-in for a hot or concentrated bath, and its own entropy is counted in the energy. Bringing molecules together costs a gas's entropy here, so a barrier from the separate reactants probably grows too fast with temperature, by roughly 15 kJ/mol in 100 K, and these rates give no reliable activation energy."}, "known_errors": "These calculations missed their check against measurements, in every method. On 31 measured rates of molecules in water, ωB97M-V's barriers are 13 kJ/mol (17%) off on average, which is over a hundredfold in rate. It orders 49 of 53 clearly different pairs of molecules' rates rightly, but its differences are about as far off as the measured ones are large. Against 19 etch rates of Si, Ge and their compounds, each taken as one site's barrier, it's 27 kJ/mol (30%) off, and orders only 16 of 21 clear pairs rightly, so it doesn't predict selectivities. Its 22 activation energies are 30 kJ/mol (51%) too low on average. No molecule tested an oxidation, fluoride's attack on Si, or any bond of Si or Ge but Si–O, and nothing tested HfO₂, ZrO₂, a low-k film or any III–V compound but AlN. For Si–Si and Si–H bonds, ωB97M-V's barriers are 4 kJ/mol (5%) off on average against five etch rates of silicon, in baths with no oxidant. Water's own path also runs in such a bath, so a barrier above water's doesn't mean that this etchant slows the step. In our own tests, three new searches in place of the one, with an earlier and less thorough way of following them up, moved 102 barriers by 4 kJ/mol (6%) on average, 13 of them by over 10, and by at most 26. Converging and vibrating the structures again in a triple-zeta basis on every atom moved 21 smaller cases' barriers by 1.2 kJ/mol (1.4%) on average, and by at most 4. The forces leave out the grid's response. Adding it, on a finer grid, moved 34 structures' free energies by 0.3 kJ/mol on average (0.4% of a typical barrier), and by at most 3.", "separate_reactants": {"about": "The zero of every level is the cluster alone at 1 mol/L, and the etchant together with its waters at 1 mol/L, each in the continuum. The etchant's waters are arranged as in a further search, for forms with fewer hydrogen bonds, whose softer vibrations lower the free energy. ", "cluster": {"centre": "Si2", "centre's_charge": -0.0, "centre's_neighbours": [{"atoms": "Si2–Si4", "group": "SiH₃, which leaves", "length_ang": 2.346, "bond_order": 1.0, "charge": 0.41}, {"atoms": "Si2–Si1", "group": "SiH₃", "length_ang": 2.346, "bond_order": 1.0, "charge": 0.41, "angle_from_the_leaving_atom": 110}, {"atoms": "Si2–Si3", "group": "SiH₃", "length_ang": 2.346, "bond_order": 1.0, "charge": 0.41, "angle_from_the_leaving_atom": 110}, {"atoms": "Si2–H8", "group": "H", "length_ang": 1.491, "bond_order": 0.96, "charge": -0.09, "angle_from_the_leaving_atom": 109}], "highest_filled_eV": -9.767, "lowest_empty_eV": 1.078}, "etchant_with_its_waters": {"molecules": "OH⁻ + 6 H₂O", "highest_filled_eV": -10.06}}, "mechanism": "associative: the centre takes a new group, and the bond breaks afterwards", "lowest_path_found": [{"point": "the reactants' complex", "molecules": "Si₄H₁₀ + OH⁻ + 6 H₂O", "free_energy_at_25_C_kJ_per_mol": {"ωB97M-V": 35.8, "PBE0-D3(BJ)": 34.4, "r²SCAN-D4": 33.4, "LC-ωPBE-D3(BJ)": 36.3, "ωB97M-V in C-PCM": 36.0}, "energy_without_thermal_terms_by_ωB97M-V_kJ_per_mol": -29.2, "centre": "Si2", "centre's_charge": -0.0, "centre's_neighbours": [{"atoms": "Si2–Si4", "group": "SiH₃, which leaves", "length_ang": 2.345, "bond_order": 1.0, "charge": 0.4}, {"atoms": "Si2–Si1", "group": "SiH₃", "length_ang": 2.345, "bond_order": 1.0, "charge": 0.41, "angle_from_the_leaving_atom": 110}, {"atoms": "Si2–Si3", "group": "SiH₃", "length_ang": 2.345, "bond_order": 1.0, "charge": 0.4, "angle_from_the_leaving_atom": 109}, {"atoms": "Si2–H15", "group": "H", "length_ang": 1.482, "bond_order": 0.96, "charge": -0.09, "angle_from_the_leaving_atom": 109}]}, {"point": "saddle 1", "what": "Between the two ends of its descents, Si2–O5 forms.", "unstable_mode_per_cm": "110i", "that_mode_mostly_changes": ["Si2–O5"], "free_energy_at_25_C_kJ_per_mol": {"ωB97M-V": 55.3, "PBE0-D3(BJ)": 58.5, "r²SCAN-D4": 56.2, "LC-ωPBE-D3(BJ)": 65.3, "ωB97M-V in C-PCM": 49.0}, "energy_without_thermal_terms_by_ωB97M-V_kJ_per_mol": -19.9, "centre": "Si2", "centre's_charge": 0.19, "centre's_neighbours": [{"atoms": "Si2–Si4", "group": "SiH₃, which leaves", "length_ang": 2.411, "bond_order": 0.88, "charge": 0.25}, {"atoms": "Si2–Si1", "group": "SiH₃", "length_ang": 2.339, "bond_order": 0.98, "charge": 0.39, "angle_from_the_leaving_atom": 99}, {"atoms": "Si2–Si3", "group": "SiH₃", "length_ang": 2.339, "bond_order": 0.98, "charge": 0.39, "angle_from_the_leaving_atom": 99}, {"atoms": "Si2–O5", "group": "OH", "length_ang": 2.24, "bond_order": 0.18, "charge": -0.89, "hydrogen_bonds_accepted": 2, "angle_from_the_leaving_atom": 176}, {"atoms": "Si2–H15", "group": "H", "length_ang": 1.484, "bond_order": 0.92, "charge": -0.13, "angle_from_the_leaving_atom": 97}]}, {"point": "intermediate 1", "what": "an adduct", "molecules": "Si₄H₁₁O⁻ + 6 H₂O", "free_energy_at_25_C_kJ_per_mol": {"ωB97M-V": 36.5, "PBE0-D3(BJ)": 38.7, "r²SCAN-D4": 39.5, "LC-ωPBE-D3(BJ)": 50.4, "ωB97M-V in C-PCM": 30.8}, "energy_without_thermal_terms_by_ωB97M-V_kJ_per_mol": -37.3, "centre": "Si2", "centre's_charge": 0.39, "centre's_neighbours": [{"atoms": "Si2–Si4", "group": "SiH₃, which leaves", "length_ang": 2.563, "bond_order": 0.69, "charge": 0.11}, {"atoms": "Si2–Si1", "group": "SiH₃", "length_ang": 2.34, "bond_order": 0.96, "charge": 0.33, "angle_from_the_leaving_atom": 87}, {"atoms": "Si2–Si3", "group": "SiH₃", "length_ang": 2.34, "bond_order": 0.96, "charge": 0.34, "angle_from_the_leaving_atom": 87}, {"atoms": "Si2–O5", "group": "OH", "length_ang": 1.858, "bond_order": 0.39, "charge": -0.88, "hydrogen_bonds_accepted": 2, "angle_from_the_leaving_atom": 171}, {"atoms": "Si2–H15", "group": "H", "length_ang": 1.493, "bond_order": 0.87, "charge": -0.16, "angle_from_the_leaving_atom": 84}], "imaginary_modes_counted_as_real_per_cm": ["24i"]}, {"point": "saddle 2", "what": "Between the two ends of its descents, Si2–Si4 breaks.", "unstable_mode_per_cm": "71i", "that_mode_mostly_changes": ["Si2–Si4"], "free_energy_at_25_C_kJ_per_mol": {"ωB97M-V": 66.4, "PBE0-D3(BJ)": 69.4, "r²SCAN-D4": 72.4, "LC-ωPBE-D3(BJ)": 87.0, "ωB97M-V in C-PCM": 63.9}, "energy_without_thermal_terms_by_ωB97M-V_kJ_per_mol": -10.1, "centre": "Si2", "centre's_charge": 0.56, "centre's_neighbours": [{"atoms": "Si2–Si4", "group": "SiH₃, which leaves", "length_ang": 3.057, "bond_order": 0.29, "charge": -0.16}, {"atoms": "Si2–Si1", "group": "SiH₃", "length_ang": 2.333, "bond_order": 0.97, "charge": 0.35, "angle_from_the_leaving_atom": 79}, {"atoms": "Si2–Si3", "group": "SiH₃", "length_ang": 2.336, "bond_order": 0.97, "charge": 0.36, "angle_from_the_leaving_atom": 80}, {"atoms": "Si2–O5", "group": "OH", "length_ang": 1.712, "bond_order": 0.65, "charge": -0.84, "hydrogen_bonds_accepted": 2, "angle_from_the_leaving_atom": 81}, {"atoms": "Si2–H15", "group": "H", "length_ang": 1.52, "bond_order": 0.79, "charge": -0.21, "angle_from_the_leaving_atom": 174}]}, {"point": "intermediate 2", "what": "an intermediate with the bond broken and a new group on the centre", "molecules": "Si₃H₈O + SiH₃⁻ + 6 H₂O", "free_energy_at_25_C_kJ_per_mol": {"ωB97M-V": 52.0, "PBE0-D3(BJ)": 57.0, "r²SCAN-D4": 54.8, "LC-ωPBE-D3(BJ)": 75.4, "ωB97M-V in C-PCM": 46.2}, "energy_without_thermal_terms_by_ωB97M-V_kJ_per_mol": -20.4, "centre": "Si2", "centre's_charge": 0.66, "centre's_neighbours": [{"atoms": "Si2–Si4", "group": "SiH₃, which leaves", "length_ang": 4.182, "bond_order": 0, "charge": -0.2}, {"atoms": "Si2–Si1", "group": "SiH₃", "length_ang": 2.354, "bond_order": 0.97, "charge": 0.35, "angle_from_the_leaving_atom": 70}, {"atoms": "Si2–Si3", "group": "SiH₃", "length_ang": 2.349, "bond_order": 0.97, "charge": 0.36, "angle_from_the_leaving_atom": 136}, {"atoms": "Si2–O5", "group": "OH", "length_ang": 1.67, "bond_order": 0.74, "charge": -0.88, "hydrogen_bonds_accepted": 2, "angle_from_the_leaving_atom": 43}, {"atoms": "Si2–H15", "group": "H", "length_ang": 1.492, "bond_order": 0.9, "charge": -0.16, "angle_from_the_leaving_atom": 113}]}, {"point": "saddle 3", "what": "Between the two ends of its descents, H22 moves from O5 to Si4.", "unstable_mode_per_cm": "899i", "that_mode_mostly_changes": ["O5–H22", "Si4–H22"], "free_energy_at_25_C_kJ_per_mol": {"ωB97M-V": 53.1, "PBE0-D3(BJ)": 54.5, "r²SCAN-D4": 47.1, "LC-ωPBE-D3(BJ)": 73.0, "ωB97M-V in C-PCM": 47.3}, "energy_without_thermal_terms_by_ωB97M-V_kJ_per_mol": -11.7, "centre": "Si2", "centre's_charge": 0.68, "centre's_neighbours": [{"atoms": "Si2–Si4", "group": "SiH₃, which leaves", "length_ang": 4.094, "bond_order": 0, "charge": -0.03}, {"atoms": "Si2–Si1", "group": "SiH₃", "length_ang": 2.352, "bond_order": 0.96, "charge": 0.34, "angle_from_the_leaving_atom": 132}, {"atoms": "Si2–Si3", "group": "SiH₃", "length_ang": 2.358, "bond_order": 0.96, "charge": 0.33, "angle_from_the_leaving_atom": 70}, {"atoms": "Si2–O5", "group": "OH", "length_ang": 1.651, "bond_order": 0.79, "charge": -0.92, "hydrogen_bonds_accepted": 2, "angle_from_the_leaving_atom": 42}, {"atoms": "Si2–H15", "group": "H", "length_ang": 1.495, "bond_order": 0.9, "charge": -0.17, "angle_from_the_leaving_atom": 119}], "other_changing_bonds": [{"atoms": "Si4–H22", "length_ang": 1.887, "bond_order": 0.48}, {"atoms": "O5–H22", "length_ang": 1.184, "bond_order": 0.44}]}, {"point": "the products' complex", "molecules": "Si₃H₇O⁻ + SiH₄ + 6 H₂O", "free_energy_at_25_C_kJ_per_mol": {"ωB97M-V": -54.2, "PBE0-D3(BJ)": -34.9, "r²SCAN-D4": -49.3, "LC-ωPBE-D3(BJ)": -37.8, "ωB97M-V in C-PCM": -57.7}, "energy_without_thermal_terms_by_ωB97M-V_kJ_per_mol": -120.1, "centre": "Si2", "centre's_charge": 0.71, "centre's_neighbours": [{"atoms": "Si2–Si4", "group": "SiH₄, which leaves", "length_ang": 4.007, "bond_order": 0, "charge": 0.56}, {"atoms": "Si2–Si1", "group": "SiH₃", "length_ang": 2.361, "bond_order": 0.94, "charge": 0.32}, {"atoms": "Si2–Si3", "group": "SiH₃", "length_ang": 2.362, "bond_order": 0.94, "charge": 0.3}, {"atoms": "Si2–O5", "group": "O", "length_ang": 1.617, "bond_order": 0.89, "charge": -1.02, "hydrogen_bonds_accepted": 3}, {"atoms": "Si2–H15", "group": "H", "length_ang": 1.501, "bond_order": 0.87, "charge": -0.19}]}], "barrier": {"at_25_C_kJ_per_mol": {"ωB97M-V": 66.4, "PBE0-D3(BJ)": 69.4, "r²SCAN-D4": 72.4, "LC-ωPBE-D3(BJ)": 87.0, "ωB97M-V in C-PCM": 63.9}, "range_over_the_methods_kJ_per_mol": 23.1, "that_range_as_percent_of_ωB97M-V's_barrier": 35, "by_ωB97M-V_it_runs": "from the separate reactants to saddle 2", "its_parts_by_ωB97M-V_kJ_per_mol": {"energy_in_a_vacuum": -70.6, "the_continuum": 60.5, "zero_point_energy": 15.1, "thermal_enthalpy": -3.3, "minus_T_times_entropy": 64.7}, "the_same_rise_by_the_structures'_B3LYP-D4_kJ_per_mol": 88.2}, "rates": [{"celsius": 25, "barrier_by_ωB97M-V_kJ_per_mol": 66.4, "log10_of_the_rate_per_second_with_1_mol_per_L_of_etchant": {"ωB97M-V": 1.2, "PBE0-D3(BJ)": 0.6, "r²SCAN-D4": 0.1, "LC-ωPBE-D3(BJ)": -2.5, "ωB97M-V in C-PCM": 1.6}, "log10_of_the_dilute_rate_constant_from_the_separate_reactants_by_ωB97M-V_L_per_mol_s": 1.2}, {"celsius": 80, "barrier_by_ωB97M-V_kJ_per_mol": 77.9, "log10_of_the_rate_per_second_with_1_mol_per_L_of_etchant": {"ωB97M-V": 1.3, "PBE0-D3(BJ)": 0.9, "r²SCAN-D4": 0.4, "LC-ωPBE-D3(BJ)": -1.7, "ωB97M-V in C-PCM": 1.7}}], "net_reaction": {"about": "That bond's reaction with the neutral reagent, between separate molecules in the continuum with no explicit water, each at 1 mol/L but for water, which is pure. Against eight measured equilibria, ωB97M-V's net reactions are 28 kJ/mol (109%) too favourable for the four in which HF replaces a borate's OH, and 6 (47%) off on average for the rest.", "smiles": "O + [SiH3][SiH]([SiH3])[SiH3] >> O[SiH]([SiH3])[SiH3] + [SiH4]", "free_energy_at_25_C_kJ_per_mol": {"ωB97M-V": -60.4, "PBE0-D3(BJ)": -39.5, "r²SCAN-D4": -52.9, "LC-ωPBE-D3(BJ)": -45.9, "CCSD(T)": -53.1, "ωB97M-V in C-PCM": -64.4}, "energy_without_thermal_terms_by_ωB97M-V_kJ_per_mol": -42.9}, "starts_in_the_search": 8766, "series": ["Si–SiH₃, with H or SiH₃ on the centre, in which what changes is the number of SiH₃ groups on the centre", "SiH–SiH₃, with SiH₃ or GeH₃ on the centre, in which what changes is the number of GeH₃ groups on the centre", "MH with three M′H₃ groups, one of which leaves, in which what changes is the elements M and M′", "SiH–SiH₃, with SiH₃ or OSiH₃ on the centre, in which what changes is the number of OSiH₃ groups on the centre", "SiH(SiH₃)₂–SiH₃ with each etchant"], "structures_ang": {"the separate cluster": ["Si -0.854 -2.035 -0.219", "Si -0.554 0.232 0.304", "Si -0.176 1.452 -1.663", "Si 1.281 0.477 1.745", "H 0.366 -2.557 -0.890", "H -1.093 -2.835 1.012", "H -2.010 -2.222 -1.136", "H -1.780 0.748 0.977", "H 1.048 0.942 -2.337", "H 0.017 2.896 -1.365", "H -1.322 1.314 -2.602", "H 1.491 1.907 2.096", "H 1.077 -0.292 3.001", "H 2.510 -0.028 1.078"], "the reactants' complex": ["Si -1.275 -0.710 2.891", "Si 0.674 -0.777 1.589", "Si 1.413 -2.996 1.414", "Si 2.344 0.522 2.601", "O 1.363 2.244 -1.152", "O -1.907 -1.927 -0.894", "O -2.158 1.289 -3.104", "O 0.404 -1.740 -2.441", "O -2.552 0.771 -0.430", "O -0.653 2.525 0.637", "O 0.375 0.782 -3.029", "H -1.802 0.675 3.013", "H -0.959 -1.207 4.258", "H -2.341 -1.574 2.321", "H 0.413 -0.245 0.230", "H 2.602 -3.090 0.524", "H 0.348 -3.875 0.864", "H 1.795 -3.511 2.756", "H 3.558 0.580 1.742", "H 2.729 -0.070 3.910", "H 1.876 1.913 2.838", "H 1.004 1.651 -1.913", "H -2.100 -0.993 -0.658", "H -1.073 -1.881 -1.416", "H -1.147 1.124 -3.123", "H -2.270 2.224 -3.328", "H 2.100 1.748 -0.765", "H 1.212 -1.898 -1.931", "H -2.479 1.000 -1.390", "H -1.893 1.361 0.003", "H -0.958 3.440 0.546", "H 0.104 2.442 -0.004", "H 0.433 -0.747 -2.685", "H 0.819 0.947 -3.873"], "saddle 1": ["Si 2.344 2.168 -0.142", "Si 0.194 1.545 0.536", "Si -0.266 1.566 2.829", "Si -1.013 3.526 -0.122", "O 1.225 -0.374 1.061", "O -0.586 -2.207 1.630", "O -0.029 -3.746 -0.720", "O 1.765 -1.652 -1.100", "O -2.071 -2.253 -1.956", "O -2.848 -1.191 0.519", "O 0.009 -0.658 -2.940", "H 3.351 1.926 0.929", "H 2.771 1.387 -1.336", "H 2.447 3.610 -0.513", "H -0.555 0.583 -0.309", "H 0.970 1.379 3.640", "H -1.205 0.467 3.189", "H -0.896 2.838 3.290", "H -2.484 3.478 0.168", "H -0.530 4.767 0.566", "H -0.928 3.846 -1.586", "H 1.953 -0.298 1.696", "H 0.117 -1.499 1.476", "H -0.406 -2.864 0.923", "H -0.793 -3.336 -1.188", "H 0.707 -3.116 -0.894", "H 1.629 -1.124 -0.228", "H 2.714 -1.636 -1.289", "H -2.388 -1.814 -1.132", "H -1.407 -1.635 -2.339", "H -2.760 -0.226 0.502", "H -2.029 -1.511 0.985", "H 0.712 -0.991 -2.325", "H 0.284 -0.954 -3.820"], "intermediate 1": ["Si 2.364 2.000 -0.143", "Si 0.421 1.125 0.823", "Si -0.002 1.730 3.044", "Si -0.741 3.305 0.136", "O 1.064 -0.586 1.156", "O -0.831 -2.530 1.373", "O -0.194 -3.749 -1.100", "O 1.735 -1.718 -1.163", "O -2.072 -2.035 -2.282", "O -2.967 -1.224 0.258", "O 0.101 -0.396 -2.939", "H 2.706 3.311 0.481", "H 3.590 1.149 -0.045", "H 2.162 2.262 -1.599", "H -0.626 0.494 -0.033", "H 0.557 0.824 4.095", "H -1.470 1.802 3.302", "H 0.547 3.089 3.316", "H -2.193 3.341 0.544", "H -0.256 4.672 0.549", "H -0.836 3.432 -1.365", "H 1.786 -0.630 1.803", "H -0.133 -1.825 1.365", "H -0.620 -3.072 0.579", "H -0.899 -3.249 -1.574", "H 0.590 -3.162 -1.179", "H 1.566 -1.306 -0.266", "H 2.697 -1.729 -1.281", "H -2.439 -1.696 -1.434", "H -1.375 -1.386 -2.534", "H -2.760 -0.280 0.325", "H -2.216 -1.673 0.728", "H 0.750 -0.806 -2.318", "H -0.004 0.514 -2.623"], "saddle 2": ["Si 1.390 0.523 -2.810", "Si 0.903 0.856 -0.553", "Si 1.644 2.910 0.277", "Si 3.911 0.323 -0.450", "O 0.901 -0.496 0.498", "O -0.729 -2.557 -0.296", "O -0.677 -0.211 2.822", "O -2.206 -2.445 2.109", "O -2.575 -1.027 -1.675", "O -2.513 1.473 1.519", "O -3.971 -0.743 0.748", "H 1.684 -0.912 -3.077", "H 2.575 1.321 -3.228", "H 0.260 0.897 -3.718", "H -0.612 0.974 -0.530", "H 2.329 2.755 1.590", "H 2.599 3.546 -0.670", "H 0.527 3.881 0.493", "H 4.523 -0.663 -1.429", "H 4.725 1.551 -0.800", "H 4.644 -0.103 0.813", "H 1.819 -0.777 0.673", "H -0.064 -1.878 -0.022", "H -0.223 -3.268 -0.716", "H -1.327 0.447 2.482", "H -0.053 -0.318 2.072", "H -1.673 -1.703 2.480", "H -1.717 -2.678 1.291", "H -1.891 -1.610 -1.267", "H -2.137 -0.164 -1.745", "H -1.922 1.599 0.756", "H -3.099 0.724 1.241", "H -3.587 -0.833 -0.155", "H -3.455 -1.395 1.279"], "intermediate 2": ["Si -0.469 -3.283 -2.361", "Si -0.528 -2.695 -0.082", "Si 1.271 -3.684 1.060", "Si -1.110 0.698 -2.455", "O -0.425 -1.041 0.120", "O 0.360 3.743 0.843", "O -2.192 2.666 0.484", "O 1.949 0.206 0.875", "O -1.478 0.561 2.131", "O 1.896 2.269 -0.962", "O 0.875 1.933 2.802", "H -0.271 -4.758 -2.457", "H -1.725 -2.949 -3.081", "H 0.670 -2.623 -3.052", "H -1.801 -3.207 0.505", "H 1.306 -3.260 2.486", "H 2.563 -3.302 0.429", "H 1.147 -5.166 1.015", "H -2.103 1.844 -2.265", "H -1.634 0.191 -3.787", "H 0.040 1.547 -2.998", "H -0.675 -0.476 -0.726", "H 0.900 3.298 0.148", "H -0.562 3.441 0.666", "H -2.010 1.881 1.059", "H -2.216 2.310 -0.422", "H 1.131 -0.276 0.619", "H 1.676 0.746 1.649", "H -1.123 -0.074 1.469", "H -0.679 0.991 2.508", "H 1.301 1.978 -1.675", "H 1.961 1.488 -0.356", "H 0.733 2.698 2.183", "H 1.221 2.303 3.627"], "saddle 3": ["Si 1.332 -3.647 0.954", "Si -0.561 -2.631 -0.004", "Si -0.739 -3.334 -2.248", "Si -0.962 0.630 -2.447", "O -0.446 -0.988 0.112", "O 0.450 3.758 0.840", "O -2.126 2.780 0.397", "O 1.895 0.168 0.945", "O -1.553 0.630 2.019", "O 2.037 2.226 -0.872", "O 0.801 1.939 2.833", "H 1.511 -3.247 2.378", "H 1.209 -5.131 0.908", "H 2.566 -3.266 0.215", "H -1.766 -3.140 0.719", "H -0.656 -4.822 -2.286", "H 0.373 -2.800 -3.079", "H -2.025 -2.943 -2.886", "H -1.941 1.784 -2.319", "H -1.465 -0.012 -3.718", "H 0.243 1.384 -2.983", "H -0.663 -0.382 -0.882", "H 1.007 3.291 0.173", "H -0.473 3.484 0.624", "H -1.991 1.977 0.962", "H -2.155 2.438 -0.513", "H 1.064 -0.281 0.653", "H 1.614 0.714 1.711", "H -1.175 -0.010 1.366", "H -0.766 1.033 2.445", "H 1.498 1.950 -1.633", "H 2.033 1.442 -0.266", "H 0.719 2.706 2.206", "H 1.109 2.302 3.676"], "the products' complex": ["Si 3.026 0.346 -2.646", "Si 1.425 -0.749 -1.301", "Si 0.243 -2.231 -2.710", "Si 0.041 -2.945 1.753", "O 0.450 0.291 -0.536", "O -1.416 0.026 3.319", "O -2.151 0.036 -0.705", "O 0.351 2.838 -1.180", "O 0.708 1.084 1.984", "O -2.879 1.572 1.481", "O -0.790 3.440 1.290", "H 3.859 1.304 -1.864", "H 3.954 -0.627 -3.290", "H 2.376 1.124 -3.739", "H 2.201 -1.618 -0.354", "H -0.758 -3.054 -1.972", "H -0.496 -1.492 -3.773", "H 1.173 -3.175 -3.395", "H -0.723 -3.563 2.866", "H 1.082 -2.049 2.308", "H 0.687 -4.017 0.956", "H 0.398 1.850 -0.990", "H -1.365 0.336 4.235", "H -0.585 0.359 2.887", "H -2.350 -0.880 -0.459", "H -1.146 0.104 -0.641", "H -0.882 -2.180 0.885", "H -0.227 2.920 -1.953", "H 0.654 0.722 1.052", "H 0.322 1.980 1.890", "H -2.678 1.034 0.676", "H -2.482 1.046 2.211", "H -0.443 3.314 0.376", "H -1.580 2.853 1.337"]}, "run_times": ["search by a learned potential (OrbMol-v2) plus a model of solvation (34 atoms): 779 s on 32 vCPUs (AMD EPYC).", "convergence of saddles, with the descents to their ends, by B3LYP-D4 in C-PCM water, in PySCF, 4 runs (34 atoms): 909 to 2,164 s each on 16 vCPUs (AMD EPYC, Intel Xeon).", "relaxation of the lowest candidates by B3LYP-D4 in C-PCM water, in PySCF, 4 runs (34 atoms): 517 to 877 s each on 16 vCPUs (AMD EPYC, Intel Xeon).", "vibrations by B3LYP-D4 in C-PCM water, in PySCF, 7 runs (34 atoms): 884 to 1,849 s each on 32 vCPUs (AMD EPYC, Intel Xeon).", "def2-TZVPD single points in PySCF, in four functionals in SMD water, and in ωB97M-V also in C-PCM and a vacuum, 9 runs (34 atoms): 661 to 910 s each on 8 vCPUs (AMD EPYC, Intel Xeon).", "search by a learned potential (OrbMol-v2) plus a model of solvation, 3 runs (12 to 20 atoms): 17 to 803 s each on 16 vCPUs (AMD EPYC).", "relaxation of the lowest candidates by B3LYP-D4 in C-PCM water, in PySCF, 5 runs (3 to 20 atoms): 15 to 267 s each on 4 vCPUs (AMD EPYC).", "vibrations by B3LYP-D4 in C-PCM water, in PySCF, 2 runs (14 to 20 atoms): 98 to 323 s each on 16 vCPUs (AMD EPYC).", "search by a learned potential (OrbMol-v2) plus a model of solvation, 2 runs (3 to 5 atoms): 10 to 16 s each on 4 vCPUs (AMD EPYC).", "vibrations by B3LYP-D4 in C-PCM water, in PySCF, 3 runs (3 to 12 atoms): 7 to 205 s each on 4 vCPUs (AMD EPYC).", "def2-TZVPD single points in PySCF, in four functionals in SMD water, and in ωB97M-V also in C-PCM and a vacuum, 5 runs (3 to 20 atoms): 18 to 290 s each on 4 vCPUs (AMD EPYC)."]}